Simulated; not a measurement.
{"material": "amorphous SiO₂/largely crystalline HfO₂ with an oxide layer of 75% Pa and 25% Nb", "family": "dipole layers between amorphous silica and largely crystalline hafnia", "design": {"dopant": "Nb", "codopant": "Pa", "share": 75}, "added_cations_1e14_per_cm2": {"Nb": 1.81, "Pa": 5.44}, "method": "Learned potentials made this structure. NEP89 quenched the two films, and PET-MAD relaxed them, and then, with every mass set to 25 u, melted the middle of the stack at 5000 K, held it at 3200 K for 4.5 ps, cooled it to 1400 K in 9 ps and then to 100 K, and relaxed it. r²SCAN at 500 eV (PAW, Γ point, dipole correction) then relaxed it for up to 12 steps, towards 0.12 eV/Å. Atoms tagged 0 stayed where the potentials put them, and those tagged 2 moved as one body. The undoped stacks' and crystalline oxides' values were calculated beforehand in the DFT code, with the same PAW files. A threshold shift is the vacuum step of a blank, which is the same stack with a layer of HfO₂, less this stack's.", "check_against_measurements": "This method missed its check: for six elements, differences between mean shifts were 0.32 V off, where 0.25 was allowed and predicting no change gives 0.44. That supports a large change's direction, and not its size. The other quantities are unchecked. No measured shift was compared for Nb. No measured shift was compared for Pa.", "limits": "There is no silicon channel, gate metal or fixed charge, and the layer was put at the interface by hand. The potentials have no explicit long-range electrostatics. PET-MAD's energies favour large dipoles more than r²SCAN's do, so it probably exaggerates differences between layers. The slab's free faces can set its gap. The melt's height is fixed by an assumed volume for each oxide, which the added thickness mostly repeats.", "note": "This is one small glass. Its step scatters from glass to glass by 0.6 to 1.2 V, depending on the layer, so only the mean of many is a prediction. A state's shares are as the DFT code divides it among the atoms, and another division would give other shares.", "zero_of_the_shifts": "The blank only adds HfO₂ to HfO₂, which should shift nothing, yet its vacuum step lies 0.26 ± 0.05 V from that of the stack with no layer, for an unknown cause. So the zero of these shifts is unsure by about that much, and those from the blank were mostly more negative than the measured ones. This layer's mean shift is negative from the blank and positive from the stack with no layer, so the calculation doesn't show which way it moves a threshold.", "threshold_shift_of_all_cells_V": {"mean": -0.155, "standard_error": 0.06, "cells": 128, "mean_from_the_stack_with_no_layer": 0.11}, "r2SCAN": {"vacuum_step_hafnia_less_silica_eV": -1.649, "slab_gap_eV": 3.119, "highest_filled_state_shares": {"O": 0.91, "Si": 0.01, "Hf": 0.01, "Pa": 0.07, "Nb": 0.0}, "lowest_empty_state_shares": {"O": 0.14, "Si": 0.0, "Hf": 0.0, "Pa": 0.84, "Nb": 0.01}, "threshold_shift_V": 0.187, "largest_force_left_eV_per_angstrom": 0.071, "dopants": {"Nb": {"effective_coordination_number": 5.31, "oxygen_bond_angstrom": 1.976, "share_of_its_oxygens_on_Si": 0.18, "share_of_its_oxygens_on_Hf": 0.73}, "Pa": {"effective_coordination_number": 5.57, "oxygen_bond_angstrom": 2.181, "share_of_its_oxygens_on_Si": 0.31, "share_of_its_oxygens_on_Hf": 0.38}}, "Si_O_Si_bridges": 43, "oxygens_on_one_Si": 10, "O_O_bonds": 0}, "structure_from_the_learned_potentials": {"cell_angstrom": [10.5, 10.5, 30.0], "elements": "O Si O O O O O O O O O O O Si Si Si O O Si Si O O O O Si Si O Si Si O Si O Si O O O O Si O Si Si O O O Si O O O O O Si O O O O O O O Si O Si O Si O O Si Si Si Si O O O Hf O O Hf Hf O O O O O O O O O O O O Hf O O O Hf O Hf O O O O O O Hf O Hf O O Hf Hf Hf O O Hf O O O Hf Hf O O O O Hf O Hf Hf O Hf O Hf O Hf O O Hf Hf O O O Hf O O O Hf Pa O O O Pa Nb O O O O O O O O O O O O Pa O O O Pa Nb Pa O Pa O", "tags": "0110011100010000110011011111000110010011100000101001011000011110001100111112112222211121222111121121222111221121222211221121212211222112221112121111111111111111111111111111", "positions_angstrom": [[9.02, 7.674, 6.188], [5.736, 8.958, 14.13], [1.595, 5.25, 10.52], [6.569, 7.898, 8.797], [5.704, 0.952, 7.839], [0.785, 8.944, 12.635], [7.742, 5.925, 12.749], [2.755, 1.655, 9.889], [7.184, 9.766, 6.25], [5.627, 4.313, 5.621], [6.888, 3.154, 7.506], [2.562, 1.169, 12.682], [9.786, 10.264, 6.147], [10.114, 6.482, 6.526], [3.222, 9.884, 6.468], [6.782, 3.162, 5.878], [0.289, 1.463, 14.744], [7.536, 1.196, 15.364], [4.653, 4.762, 6.887], [9.652, 3.538, 6.162], [5.891, 6.115, 10.632], [2.742, 7.651, 11.014], [3.261, 10.345, 8.02], [5.797, 2.756, 9.852], [6.256, 5.512, 12.109], [1.785, 6.755, 9.997], [1.71, 9.968, 10.308], [9.116, 5.448, 13.579], [9.175, 4.836, 8.784], [6.327, 1.685, 5.387], [5.993, 0.391, 6.315], [6.776, 10.164, 10.14], [1.455, 8.68, 11.208], [0.166, 2.249, 6.02], [3.303, 5.57, 6.463], [9.737, 9.464, 14.57], [5.41, 5.811, 7.853], [2.508, 6.942, 6.88], [5.652, 9.45, 12.56], [5.417, 2.815, 11.412], [7.639, 8.923, 9.487], [2.224, 7.022, 8.472], [3.272, 8.268, 6.387], [9.987, 6.098, 8.118], [8.67, 9.215, 6.678], [1.891, 0.118, 5.846], [8.06, 0.026, 12.364], [4.352, 3.371, 7.724], [5.781, 1.388, 12.01], [10.084, 5.055, 5.715], [0.534, 0.724, 6.55], [9.729, 4.271, 10.166], [1.067, 7.062, 6.168], [0.188, 3.88, 17.078], [6.386, 3.908, 12.064], [8.748, 9.251, 8.3], [8.274, 3.358, 5.306], [9.363, 3.619, 7.745], [5.638, 2.512, 8.312], [1.155, 2.956, 11.524], [6.559, 0.019, 11.729], [0.451, 7.645, 10.371], [0.432, 4.344, 11.226], [4.597, 10.316, 5.747], [0.81, 0.624, 8.179], [6.348, 6.304, 9.053], [2.575, 2.183, 11.438], [3.963, 6.474, 14.144], [2.168, 0.381, 9.069], [7.698, 5.417, 9.048], [3.79, 4.003, 17.495], [4.994, 5.813, 13.078], [0.607, 7.488, 18.379], [7.337, 3.73, 21.082], [7.294, 8.882, 20.98], [2.066, 0.887, 24.261], [2.196, 10.198, 20.555], [0.208, 6.251, 20.134], [3.814, 7.286, 24.693], [3.814, 10.093, 24.634], [7.313, 10.095, 24.641], [7.316, 2.036, 24.692], [3.815, 4.844, 24.639], [4.045, 0.881, 20.377], [8.966, 3.866, 19.087], [3.67, 3.703, 20.903], [9.055, 4.89, 22.685], [3.902, 1.311, 17.488], [9.064, 7.611, 22.878], [9.064, 0.889, 24.264], [5.563, 10.138, 22.68], [6.879, 3.94, 16.763], [3.817, 6.207, 20.944], [5.704, 10.227, 20.422], [0.373, 9.359, 21.092], [2.065, 6.138, 24.266], [0.61, 1.066, 17.292], [5.145, 6.045, 18.784], [9.054, 10.139, 22.68], [7.361, 6.124, 20.099], [7.313, 4.846, 24.647], [5.564, 4.89, 22.684], [5.566, 0.888, 24.265], [2.071, 3.689, 15.348], [5.588, 4.927, 20.515], [3.86, 8.938, 21.034], [3.815, 2.034, 24.691], [0.316, 3.474, 23.166], [0.161, 2.398, 18.687], [1.976, 5.028, 20.518], [2.062, 4.886, 22.683], [8.864, 4.601, 14.94], [3.817, 8.724, 23.163], [2.066, 2.359, 22.874], [5.565, 7.611, 22.88], [2.062, 10.134, 22.678], [3.822, 7.535, 19.488], [9.069, 5.14, 20.608], [0.313, 10.093, 24.631], [0.316, 7.286, 24.691], [1.713, 1.41, 19.705], [7.266, 0.931, 20.94], [0.316, 8.723, 23.162], [0.243, 8.699, 16.813], [7.315, 3.479, 23.168], [8.996, 9.962, 20.609], [7.316, 7.287, 24.694], [3.816, 3.475, 23.165], [0.322, 3.807, 21.053], [7.501, 2.28, 19.473], [0.317, 2.034, 24.69], [9.064, 6.14, 24.269], [5.567, 2.361, 22.88], [9.333, 8.443, 19.179], [5.37, 5.213, 16.97], [5.566, 6.139, 24.269], [9.065, 2.363, 22.877], [0.314, 4.844, 24.637], [9.009, 6.063, 17.549], [3.592, 2.451, 19.135], [5.63, 3.31, 19.244], [2.065, 7.608, 22.876], [8.721, 2.254, 17.45], [7.314, 8.728, 23.166], [7.419, 7.803, 18.237], [5.454, 9.995, 15.333], [3.86, 3.181, 11.628], [4.315, 1.998, 14.926], [2.318, 1.455, 14.844], [2.052, 4.644, 16.87], [6.474, 6.868, 16.678], [7.919, 9.503, 17.151], [2.352, 6.234, 18.778], [2.112, 8.751, 19.078], [2.386, 6.667, 13.836], [4.518, 7.95, 14.382], [2.255, 9.762, 15.123], [5.444, 8.735, 18.951], [7.23, 8.342, 14.204], [3.999, 5.681, 15.582], [6.362, 0.807, 18.598], [9.389, 1.17, 19.683], [5.737, 1.245, 16.409], [9.797, 6.867, 14.014], [8.302, 8.215, 10.791], [10.205, 4.795, 12.594], [9.398, 0.436, 16.17], [8.803, 4.34, 16.845], [8.852, 8.619, 12.83], [1.844, 3.725, 18.841], [1.12, 8.084, 14.91], [1.255, 6.381, 16.567]]}, "structure_after_r2SCAN": {"cell_angstrom": [10.5, 10.5, 30.0], "elements": "O Si O O O O O O O O O O O Si Si Si O O Si Si O O O O Si Si O Si Si O Si O Si O O O O Si O Si Si O O O Si O O O O O Si O O O O O O O Si O Si O Si O O Si Si Si Si O O O Hf O O Hf Hf O O O O O O O O O O O O Hf O O O Hf O Hf O O O O O O Hf O Hf O O Hf Hf Hf O O Hf O O O Hf Hf O O O O Hf O Hf Hf O Hf O Hf O Hf O O Hf Hf O O O Hf O O O Hf Pa O O O Pa Nb O O O O O O O O O O O O Pa O O O Pa Nb Pa O Pa O", "tags": "0110011100010000110011011111000110010011100000101001011000011110001100111112112222211121222111121121222111221121222211221121212211222112221112121111111111111111111111111111", "positions_angstrom": [[9.02, 7.674, 6.188], [5.885, 9.033, 14.027], [1.694, 5.192, 10.435], [6.569, 7.898, 8.797], [5.704, 0.952, 7.839], [0.956, 8.986, 12.617], [7.944, 5.909, 12.625], [2.851, 1.597, 9.897], [7.184, 9.766, 6.25], [5.627, 4.313, 5.621], [6.888, 3.154, 7.506], [2.696, 1.268, 12.717], [9.786, 10.264, 6.147], [10.114, 6.482, 6.526], [3.222, 9.884, 6.468], [6.782, 3.162, 5.878], [0.475, 1.466, 14.572], [7.908, 1.313, 15.283], [4.653, 4.762, 6.887], [9.652, 3.538, 6.162], [5.926, 6.122, 10.642], [2.841, 7.635, 10.956], [3.261, 10.345, 8.02], [5.855, 2.828, 9.832], [6.414, 5.533, 12.084], [1.846, 6.718, 9.993], [1.694, 9.939, 10.272], [9.332, 5.54, 13.451], [9.175, 4.836, 8.784], [6.327, 1.685, 5.387], [5.993, 0.391, 6.315], [6.781, 10.188, 10.077], [1.564, 8.651, 11.181], [0.166, 2.249, 6.02], [3.303, 5.57, 6.463], [9.872, 9.485, 14.499], [5.41, 5.811, 7.853], [2.508, 6.942, 6.88], [5.638, 9.494, 12.474], [5.459, 2.871, 11.383], [7.637, 8.927, 9.467], [2.224, 7.022, 8.472], [3.272, 8.268, 6.387], [9.987, 6.098, 8.118], [8.67, 9.215, 6.678], [1.891, 0.118, 5.846], [8.059, 0.05, 12.313], [4.352, 3.371, 7.724], [5.801, 1.421, 11.935], [10.084, 5.055, 5.715], [0.534, 0.724, 6.55], [9.752, 4.296, 10.169], [1.067, 7.062, 6.168], [0.63, 4.156, 16.928], [6.444, 3.925, 12.082], [8.748, 9.251, 8.3], [8.274, 3.358, 5.306], [9.363, 3.619, 7.745], [5.638, 2.512, 8.312], [1.193, 2.884, 11.394], [6.566, 0.051, 11.654], [0.514, 7.582, 10.455], [0.523, 4.304, 11.145], [4.597, 10.316, 5.747], [0.81, 0.624, 8.179], [6.348, 6.304, 9.053], [2.658, 2.199, 11.413], [4.176, 6.584, 14.136], [2.168, 0.381, 9.069], [7.698, 5.417, 9.048], [4.292, 4.078, 17.324], [5.263, 5.922, 13.15], [1.068, 7.674, 18.228], [7.846, 3.918, 20.878], [7.771, 9.078, 20.749], [2.563, 1.096, 24.047], [2.686, 10.382, 20.35], [0.719, 6.434, 19.954], [4.312, 7.495, 24.478], [4.312, 10.302, 24.419], [7.811, 10.304, 24.427], [7.814, 2.245, 24.477], [4.313, 5.053, 24.424], [4.518, 1.062, 20.211], [9.445, 4.0, 18.909], [4.133, 3.893, 20.705], [9.553, 5.099, 22.471], [4.252, 1.403, 17.324], [9.562, 7.821, 22.663], [9.562, 1.099, 24.049], [6.061, 10.347, 22.466], [7.294, 4.019, 16.718], [4.311, 6.405, 20.736], [6.181, 10.421, 20.202], [0.866, 9.546, 20.878], [2.563, 6.347, 24.051], [1.196, 1.342, 16.971], [5.672, 6.244, 18.588], [9.552, 10.348, 22.465], [7.85, 6.308, 19.937], [7.811, 5.055, 24.432], [6.062, 5.099, 22.47], [6.064, 1.098, 24.051], [2.48, 3.778, 15.269], [6.084, 5.118, 20.332], [4.35, 9.129, 20.82], [4.313, 2.243, 24.477], [0.814, 3.684, 22.951], [0.664, 2.56, 18.444], [2.476, 5.215, 20.32], [2.56, 5.095, 22.469], [9.138, 4.748, 14.848], [4.315, 8.933, 22.948], [2.564, 2.568, 22.66], [6.063, 7.82, 22.666], [2.56, 10.344, 22.464], [4.306, 7.73, 19.279], [9.577, 5.313, 20.401], [0.811, 10.303, 24.417], [0.814, 7.495, 24.477], [2.186, 1.589, 19.5], [7.771, 1.117, 20.716], [0.813, 8.932, 22.947], [0.608, 8.918, 16.691], [7.813, 3.688, 22.954], [9.492, 10.125, 20.382], [7.814, 7.497, 24.48], [4.314, 3.684, 22.951], [0.813, 4.005, 20.843], [7.964, 2.458, 19.272], [0.815, 2.244, 24.476], [9.562, 6.349, 24.054], [6.065, 2.571, 22.665], [9.791, 8.563, 19.015], [5.828, 5.354, 16.82], [6.064, 6.348, 24.055], [9.563, 2.572, 22.663], [0.812, 5.053, 24.422], [9.435, 6.225, 17.484], [4.057, 2.615, 18.956], [6.092, 3.503, 19.116], [2.563, 7.818, 22.662], [9.261, 2.445, 17.206], [7.812, 8.938, 22.951], [7.862, 7.892, 18.095], [5.804, 10.131, 15.192], [3.902, 3.259, 11.56], [4.603, 2.06, 14.798], [2.554, 1.516, 14.878], [2.543, 4.842, 16.716], [6.981, 6.939, 16.466], [8.313, 9.642, 17.096], [2.861, 6.398, 18.56], [2.589, 8.926, 18.882], [2.616, 6.726, 13.777], [4.683, 8.063, 14.444], [2.498, 9.855, 14.965], [5.929, 8.91, 18.759], [7.341, 8.327, 13.945], [4.244, 5.826, 15.601], [6.757, 1.055, 18.397], [9.87, 1.277, 19.355], [6.054, 1.426, 16.217], [9.992, 6.98, 13.83], [8.341, 8.254, 10.763], [10.437, 4.808, 12.555], [9.747, 0.54, 16.038], [9.234, 4.486, 16.737], [9.005, 8.727, 12.728], [2.327, 3.909, 18.634], [1.327, 8.186, 14.784], [1.641, 6.593, 16.427]]}, "run_times": ["melt and quench of 2 cells with the learned potential PET-MAD, 64 runs (172 atoms): 2,257 to 5,533 s each on 4 vCPUs (AMD EPYC, Intel Xeon).", "r²SCAN relaxation, 128 runs (172 atoms): 308 to 2,374 s each on 16 vCPUs (AMD EPYC, Intel Xeon).", "HSE06 single point, 4 runs (172 atoms): 555 to 691 s each on 16 vCPUs (AMD EPYC)."]}